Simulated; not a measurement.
{"formula": "MgCo5Al4", "space_group": "P4/mmm", "property": "plasma frequency and Fermi velocity", "method": {"name": "r²SCAN", "program": "The DFT code and BoltzTraP2 26.3.1", "known_error": "In our tests on 28 metals, its plasma frequencies missed the measured ones by 13% in the median and were mostly too high, most of all in the magnets Fe and FeSn, at 1.7 and 2.6 times the measured."}, "notes": ["BoltzTraP2 interpolated the bands from 1056 irreducible k-points. The sums over the Fermi surface are at 300 K, without spin–orbit coupling, averaged over magnetic domains. The plasma frequency is Drude's, unscreened. All electrons are taken to have one mean free path λ, which isn't calculated. Correlations that make electrons heavier are left out.", "These are the figures of the magnetic order that is given, and can change much with that order.", "The remaining notes are on the crystal's structure and ground state.", "r²SCAN puts the magnetic metals Cr, Fe and Co too low in energy beside many of their compounds, so one that has been made can seem unstable, most of all where that element is among its competing phases."], "caution": "The crystal's structure or ground state is in some doubt; see the notes after the results.", "structure": {"cell": {"a": 2.857, "c": 14.35}, "sites": [["Mg", "1a", 0, 0, 0], ["Co", "1d", 0.5, 0.5, 0.5], ["Co", "2h", 0.5, 0.5, 0.1132], ["Co", "2h", 0.5, 0.5, 0.3053], ["Al", "2g", 0, 0, 0.2046], ["Al", "2g", 0, 0, 0.4017]], "relaxed_in": "r²SCAN", "starting_structure": "a calculated one from the Alexandria database"}, "values": {"plasma_frequency_eV": 3.28, "rms_fermi_velocity_1e5_m_per_s": 4.63, "resistivity_times_mean_free_path_1e-16_ohm_m2": 22.9, "lowest_plasma_frequency_eV": 2.8, "highest_plasma_frequency_eV": 3.49, "resistivity_times_mean_free_path_along_best_axis_1e-16_ohm_m2": 20.3, "resistivity_times_mean_free_path_along_worst_axis_1e-16_ohm_m2": 31.0}, "ground_state": {"method": "r²SCAN", "program": "dft", "energy_above_hull_meV_per_atom": 65, "magnetic_order": "antiferromagnetic"}, "notes_on_the_results": {"notes": ["The plasma frequency is 3.49 eV in the ab plane and 2.80 along c, with a root mean square of 3.28. On their own k-mesh, these sums have 0.22 states per eV and atom at the Fermi level.", "The resistivity times λ is 20.3 × 10⁻¹⁶ Ω m² in the ab plane and 31.0 along c, with a harmonic mean of 22.9.", "The remaining notes are on the crystal's structure and ground state.", "DFT often gives a metal weak moments that the real one lacks, so this one's may not be real.", "In its magnetic order, a distortion strains the crystal by up to 0.7%, which is averaged out in the structure that is given."]}, "run_times": {"this_property": ["r²SCAN single point with band energies, 10 runs (20 atoms, 392 k-points, spin-polarised): from 48 s (bands at 170 k-points) to 76 s (bands at 320 k-points) on 16 vCPUs (AMD EPYC), summing to 10 min.", "BoltzTraP2, band interpolation and Boltzmann transport, 4 runs (20 atoms): from 7 s (22 bands, 77 irreducible k-points) to 15 s (24 bands, 1,056 irreducible k-points) on 4 vCPUs (AMD EPYC), summing to 44 s.", "Together these used 2.8 vCPU-hours."]}}